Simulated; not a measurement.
{"film": "amorphous In–Ga–Zn oxide (In:Ga:Zn = 2:1:1)", "defect": "one H in an oxygen vacancy", "method": "Plane-wave PAW DFT in VASP 6.6.1, with the potentials In_d, Ga_d_GW, Zn, O and H, at 450 eV, in a periodic amorphous cell of about 72 metal atoms, made self-consistent at the one k-point (¼, ¼, ¼). Each run begins with a rough one in PBEsol, which in a charged cell gives a BRMIX warning, as it starts from neutral atoms. Every run is a single point at a structure that r²SCAN relaxed in our DFT code, in a cell that a learned potential had quenched. A defect's structure is a minimum from a search about one site. It needn't be the lowest there, nor its charge the stable one. The cell has one defect for about 100 O, and a uniform background cancels any charge. Its O are matched to the perfect film's by the least movement, which also names any vacant site, and a distance from the defect is from the nearest of that site and its H. r²SCAN and LAK are meta-GGAs, and HSE06 is a screened hybrid. A quadrupole coupling, as NMR sees it, is C_Q = eQV_zz/h, where V_zz is the largest principal value in size of the electric field gradient at the nucleus, with the atoms at rest and no spin. η is that tensor's asymmetry, from 0 to 1, and near 1 the sign of C_Q means little. Q is 2.85783 for ²H, −25.58 for ¹⁷O, 772 for ¹¹⁵In, 107 for ⁷¹Ga and 122 for ⁶⁷Zn, in mb (Pyykkö, Mol. Phys. 116, 1328, 2018), the last good to 8%. The cores are frozen, so their polarisation is left out. The atoms described are any H, any hydroxyl's O, the nearest metal to any H on metal and, where electrons are trapped, the nearby metal or pair of metals whose spheres gain most s electrons in r²SCAN. Beside an H, those must also match the metals that hold the electrons in our DFT code. If that leaves no O or no metal, the most changed one is added, which is that within 4 Å whose 1s level the defect moves most, up or down. In, Ga and Zn count as bonded to O within 2.65, 2.35 and 2.5 Å, and to H within 2.45, 2.2 and 2.25, and H to O within 1.3.", "film's_making": "The film is modelled by 8 cubic, periodic and stoichiometric cells of 171 atoms, with no surface and no hydrogen of their own. A learned potential cooled each from a melt, at 10 K/ps from 1,900 to 700 K, at no pressure. r²SCAN relaxed the cells to zero pressure, though a cube keeps a shear stress of about 1 GPa, and aged them: it put a vacancy (neutral, and +2) or a proton at each O, or a hydride beside each metal atom, relaxed, undid that and relaxed again, and kept any form that was over 0.04 eV lower with no O–O or metal–metal bond. A wider search can still find lower ones. A sputtered or ALD film isn't made so, and its structure may differ.", "known_errors": "Against PySCF's r²SCAN with all electrons in 11 small molecules, the gradients at In, Ga and Zn were on average 10 to 12% too small with the usual potentials, and 2 to 4% with semicore ones, which free the next s and p shells. With either they were about 4% too small at O, and 3% too large at H. In four cells of amorphous InGaZnO₄, semicore potentials raised In's by 10%, Ga's by 9% and Zn's by 4%. No value here is corrected for that. In five defects' cells with the usual potentials, a cutoff of 600 eV or four k-points moved an element's in r²SCAN by under 1% on average. No larger cell was tried, and no second code has repeated a film.", "lab_check": "Against seven measured couplings of Zn, Ga and O in crystalline oxides and hydroxides, r²SCAN's median miss was 20%, which misses our bar of 15%, LAK's 20% and HSE06's 18%. r²SCAN's were 20 to 26% too small at three Ga, 43% at the one Zn, and up to 17% too large at three O. With semicore potentials, which we tried afterwards, its median miss was 18%. We found none at In or H, or in a film.", "series": "Quadrupole couplings: single H atoms in oxygen vacancies in amorphous In–Ga–Zn oxide (In:Ga:Zn = 2:1:1)", "cell": {"name": "cell 5, site 92", "atoms_with_no_defect": "In36 Ga18 Zn18 O99", "side_Å": 13.19, "film's_density_g/cm³": 6.1}, "charge": "−1", "hydrogen_is": "H on metal", "metals_about_the_vacant_site_in_the_perfect_film": "In3Ga", "atoms_within_4_Å_of_the_defect_or_described_below,_by_their_numbers_in_this_cell,_xyz_in_Å": "the vacant site: -0.63 0.17 0.22; H 170: 0.00 0.00 0.00; In 8: -1.05 -0.91 -1.17; In 31: 0.94 1.53 -1.03; O 118: -1.28 1.45 1.85; O 82: -2.40 0.97 -1.07; O 81: 0.47 0.21 -2.56; Ga 41: -2.82 1.48 0.76; O 168: 2.66 0.43 -0.61; O 123: 1.40 -2.40 0.64; O 120: -2.08 -2.30 0.02; O 109: 1.21 -0.05 2.71; Ga 43: 2.70 -1.30 -0.07; O 89: 0.66 3.03 0.27; O 72: -3.71 -0.02 1.36; O 143: 0.28 -2.51 -2.11; In 12: 0.67 -2.05 2.55; O 99: -1.23 -1.23 3.34; In 9: -0.46 0.82 3.71; In 30: -0.47 3.38 2.01; O 110: -2.08 -1.15 -3.00; Ga 45: 2.92 0.45 2.52; In 3: 1.79 -1.40 -3.17; Ga 47: -2.78 2.42 -2.20; Zn 65: -3.43 3.76 0.55", "about_this_form": ["In r²SCAN this form's highest filled level lies over the conduction edge or within 0.3 eV of it, so in a larger cell the band may take its electrons.", "Its H is bonded as at charge +1, and metals nearby trap the two further electrons. Except in Ga-rich films with no In, such forms nearly always lie over their site's form at +1 in HSE06, even with the Fermi level at the conduction edge.", "The film doesn't go back once this defect is undone, so its changes include a lasting rearrangement."], "nuclei": [{"nucleus": "²H of atom 170", "is": "an H on metal", "neighbours_(and_how_many_O_each_metal_has)": "In at 1.82 Å (5 O), In at 2.07 Å (4 O); nearest O at 2.61 and 2.68 Å", "C_Q_MHz": {"r²SCAN": 0.042, "LAK": 0.044, "HSE06": 0.043}, "η": {"r²SCAN": 0.57, "LAK": 0.56, "HSE06": 0.57}}, {"nucleus": "¹⁷O of atom 120", "is": "the most changed O within 4 Å", "neighbours_(and_how_many_O_each_metal_has)": "In at 2.06 Å (5 O), In at 2.10 Å (5 O), In at 2.13 Å (6 O)", "from_the_defect_Å": 2.87, "in_the_perfect_film": "In at 2.10 Å (5 O), In at 2.12 Å (5 O), In at 2.25 Å (6 O), In at 2.41 Å (6 O)", "moved_from_there_Å": 0.18, "in_the_perfect_film_in_r²SCAN": {"C_Q_MHz": 1.78, "η": 0.88}, "C_Q_MHz": {"r²SCAN": 4.73, "LAK": 4.31, "HSE06": 5.01}, "η": {"r²SCAN": 0.52, "LAK": 0.56, "HSE06": 0.5}}, {"nucleus": "¹¹⁵In of atom 8", "is": "the nearest metal to an H on metal", "neighbours": "O at 2.10, 2.12, 2.28, 2.32 and 2.34 Å; H at 1.82 Å; nearest metal In at 3.15 Å", "from_the_defect_Å": 1.81, "in_the_perfect_film": "O at 2.07, 2.12, 2.12, 2.15 and 2.19 Å; nearest metal In at 3.09 Å", "moved_from_there_Å": 0.33, "in_the_perfect_film_in_r²SCAN": {"C_Q_MHz": -205, "η": 0.96}, "C_Q_MHz": {"r²SCAN": -285, "LAK": -283, "HSE06": -294}, "η": {"r²SCAN": 0.88, "LAK": 0.87, "HSE06": 0.88}}, {"nucleus": "⁶⁷Zn of atom 65", "is": "a metal with a share of the trapped electrons", "neighbours": "O at 1.93, 2.01 and 2.22 Å; nearest metal Ga at 2.37 Å", "from_the_defect_Å": 4.56, "in_the_perfect_film": "O at 1.91, 1.91, 1.95 and 2.13 Å; nearest metal Ga at 2.94 Å", "moved_from_there_Å": 0.44, "s_electrons_gained_in_r²SCAN": 0.1, "in_the_perfect_film_in_r²SCAN": {"C_Q_MHz": 28.1, "η": 0.4}, "C_Q_MHz": {"r²SCAN": 26.1, "LAK": 26.7, "HSE06": 27.8}, "η": {"r²SCAN": 0.94, "LAK": 0.95, "HSE06": 0.97}}, {"nucleus": "⁷¹Ga of atom 41", "is": "a metal with a share of the trapped electrons", "neighbours": "O at 1.84, 1.89 and 1.95 Å; nearest metal Zn at 2.37 Å", "from_the_defect_Å": 2.61, "in_the_perfect_film": "O at 1.79, 1.81, 1.84 and 1.90 Å; nearest metal In at 3.11 Å", "moved_from_there_Å": 0.76, "s_electrons_gained_in_r²SCAN": 0.1, "in_the_perfect_film_in_r²SCAN": {"C_Q_MHz": 16.4, "η": 0.42}, "C_Q_MHz": {"r²SCAN": -22.2, "LAK": -23.2, "HSE06": -23.9}, "η": {"r²SCAN": 0.45, "LAK": 0.42, "HSE06": 0.42}}], "other_atoms_within_4_Å": {"columns": "the atom (and its neighbours), its distance from the defect in Å, C_Q in MHz in the perfect film in r²SCAN, the same here in r²SCAN, LAK and HSE06, and η here in r²SCAN", "rows": ["In 31 (4 O and 1 H, was 5 O) 2.07 -285 -309 -307 -328 0.91", "O 118 (In2Ga, was InGaZn) 2.17 4.40 5.27 4.90 5.48 0.61", "O 82 (InGa2) 2.33 4.32 3.35 3.05 3.48 0.85", "O 81 (In4) 2.61 2.17 2.80 2.63 2.98 0.13", "O 168 (In2Ga) 2.76 4.66 4.47 4.12 4.73 0.65", "O 123 (In2Ga) 2.85 4.43 4.91 4.52 5.17 0.31", "O 109 (In2Ga) 2.97 5.09 5.05 4.66 5.30 0.53", "Ga 43 (4 O) 3.00 18.9 25.3 25.2 26.1 0.60", "O 89 (In3) 3.11 4.74 4.62 4.20 4.90 0.64", "O 72 (In2Ga) 3.29 4.37 4.51 4.14 4.76 0.35", "O 143 (In4) 3.29 1.71 1.57 1.47 1.66 0.38", "In 12 (5 O, was 6 O) 3.34 280 261 257 276 0.94", "O 99 (In4) 3.47 1.84 4.08 3.72 4.32 0.24", "In 9 (7 O, was 6 O) 3.56 -185 101 101 107 0.62", "In 30 (5 O) 3.68 170 -86 -86 -94 0.56", "O 110 (In3, was In4) 3.77 2.55 3.36 3.04 3.63 0.69", "Ga 45 (4 O) 3.88 -18.3 -18.4 -18.4 -19.1 0.82", "In 3 (6 O) 3.90 -242 230 229 242 0.79", "Ga 47 (4 O) 3.94 12.2 -7.2 -7.3 -7.6 0.74"]}, "run_times": ["r²SCAN ground state, with core levels and field gradients, in VASP, 2 runs (171 atoms): 950 to 1,058 s each on 16 vCPUs (AMD EPYC).", "LAK ground state, with core levels and field gradients, in VASP (171 atoms): 947 s on 16 vCPUs (AMD EPYC).", "HSE06 ground state, with core levels and field gradients, in VASP (171 atoms): 4,317 s on 16 vCPUs (AMD EPYC)."]}